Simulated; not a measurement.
{"formula": "Tl3Mn2Cl7", "space_group": "I4/mmm", "property": "Bader charges", "method": {"name": "r²SCAN+U+rVV10 (U = 1.7 eV on Mn), with Bader's analysis of the density", "program": "our DFT code", "known_error": "In our tests on over 100 crystals, our DFT code's and VASP's mean charges of an element differed by 0.01 e in the median, and by about 0.3 e at most, in perchlorates, where our DFT code's match a calculation with all the electrons."}, "notes": ["A Bader charge is not an oxidation state: in a salt it's usually smaller, and in an alloy it also counts how the atoms share the space.", "Our own script averages the atoms' charges, and gives any maximum of the density on a bond between two like atoms of a non-metal or metalloid to those atoms.", "The values leave out spin–orbit coupling.", "The remaining notes are on the crystal's structure and ground state.", "In our tests on five chlorides and bromides, the gap in r²SCAN with a U was up to 1.5 eV too narrow.", "With spin–orbit coupling a gap in r²SCAN+U+rVV10 is usually too narrow, so it needn't be nearer the real one than the gap without.", "r²SCAN+U+rVV10 can choose the wrong magnetic order, or give one to a crystal that really has none."], "structure": {"cell": {"a": 4.98, "c": 25.605}, "sites": [["Tl", "2a", 0, 0, 0], ["Tl", "4e", 0, 0, 0.182], ["Mn", "4e", 0, 0, 0.4006], ["Cl", "2b", 0, 0, 0.5], ["Cl", "4e", 0, 0, 0.3038], ["Cl", "8g", 0, 0.5, 0.0952]], "relaxed_in": "r²SCAN+U+rVV10 (U = 1.7 eV on Mn)", "starting_structure": "a calculated one from the Alexandria database"}, "values": {"mean_charges_e": {"Tl": 0.79, "Mn": 1.46, "Cl": -0.75}, "mean_basin_volumes_Å3": {"Tl": 31.5, "Mn": 10.7, "Cl": 28.5}}, "ground_state": {"method": "r²SCAN+U+rVV10", "program": "our DFT code", "energy_above_hull_meV_per_atom": 16, "magnetic_order": "antiferromagnetic"}, "run_times": {"this_property": ["Our DFT code, r²SCAN+U+rVV10 single point with Bader charges (24 atoms, 64 k-points, spin-polarised): 74 s on 16 vCPUs (Intel Xeon)."]}}